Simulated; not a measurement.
{"formula": "La2Zn2Al", "space_group": "C2/m", "property": "orbital make-up of the electronic states", "method": {"name": "r²SCAN, with Löwdin's projections of the states", "program": "our DFT code", "known_error": "In our tests on 61 crystals, our DFT code and VASP agreed within 0.05 eV on a centre and 1 point on a share nine times in ten, but another choice of orbitals often changes a share by 10 to 60% of itself, and typically moves a centre by 0.1 eV, or by 0.3 for an early metal's d and 0.7 for a metal's p."}, "notes": ["Our DFT code projects the states on free atoms' orbitals, made orthogonal by Löwdin's method, and our own script averages over energy, so counts and shares are approximate.", "A shell's centre is the mean energy of the middle 80% of its filled states, over all its element's atoms, and its marks are the means around their 10% and 90% points. Its count includes its share of the bonds, so a formally empty shell has one too.", "In our tests against measurement (in arXiv:1505.05245 and arXiv:2007.11150), r²SCAN put the d states of Zn and Cd 1.6 to 3.2 eV too high.", "Energies are from the Fermi level, and states are counted down to −12 eV, or −17 for La 5d, Zn 3d and Al 3p. A shell may have gaps between its marks, so its centre is a mean and needn't be a level. Weight in a distant band can pull a mark far out, and the centre too.", "Densities of states are of both spins, and are converged to about 5%, except beside narrow peaks and in dips. Those at the Fermi level are averaged over about 0.1 eV, so beside a steep edge they take in its tail.", "The rest of the states lies in shells that aren't named, such as most elements' outer s, or in no orbital, as between the atoms. Most metals' empty p shells aren't projected on, so their neighbours' counts and shares take in part of that weight.", "The d shell of La is wide enough to take in part of the neighbours' states, so its weight in the filled states and at the Fermi level can be too high.", "The f shell of La is empty in the free atom, so its count is mixed in from other states, and its weight in the filled states and at the Fermi level depends much on the projection."], "values": {"filled_shells": {"La 5d": {"electrons_per_atom": 2.5, "centre_eV": -1.6, "lower_mark_eV": -5.0, "upper_mark_eV": -0.3}, "La 4f": {"electrons_per_atom": 0.1, "centre_eV": -1.09, "lower_mark_eV": -4.1, "upper_mark_eV": -0.2}, "Zn 3d": {"electrons_per_atom": 9.9, "centre_eV": -7.21, "lower_mark_eV": -7.5, "upper_mark_eV": -7.0}, "Al 3p": {"electrons_per_atom": 2.6, "centre_eV": -1.9, "lower_mark_eV": -5.2, "upper_mark_eV": -0.4}}, "states_at_the_fermi_level_per_eV_per_atom": 0.59, "mean_states_per_eV_per_atom_in_ranges_from_the_fermi_level": {"−1.5 to 0 eV": 0.75, "−0.3 to 0 eV": 0.69, "0 to 0.3 eV": 0.74, "0 to 1.5 eV": 0.8}, "shares_at_the_fermi_level_percent": {"La 5d": 61, "Al 3p": 11, "La 4f": 6, "Zn 3d": 1, "the rest": 21}, "states_at_the_fermi_level_per_eV_per_atom_of_its_element": {"La 5d": 0.9, "La 4f": 0.093, "Zn 3d": 0.011, "Al 3p": 0.33}}, "structure": {"cell": {"a": 10.853, "b": 4.672, "c": 11.201, "beta": 119.06}, "sites": [["La", "4i", 0.0198, 0, 0.3361], ["La", "4i", 0.2034, 0, 0.1103], ["Zn", "4i", 0.3597, 0, 0.4464], ["Zn", "4i", 0.4988, 0, 0.113], ["Al", "4i", 0.2742, 0, 0.651]], "relaxed_in": "r²SCAN", "starting_structure": "a calculated one from the Alexandria database"}, "ground_state": {"method": "r²SCAN", "program": "our DFT code", "energy_above_hull_meV_per_atom": 28, "magnetic_order": "none"}, "notes_on_the_results": {"notes": ["Within 1.5 eV of the Fermi level the density of states, per eV and atom and averaged over about 0.1 eV, is highest (0.95) at +0.60 eV. Within 1.5 eV of the Fermi level it is lowest (0.57) at −1.30 eV."]}, "run_times": {"this_property": ["Our DFT code, r²SCAN single point with density of states (10 atoms, 9×9×9 k-mesh, 16×16×16 k-mesh for the density of states): 1.8 min on 16 vCPUs (AMD EPYC)."]}}